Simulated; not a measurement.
{"formula": "TiTaCrIr", "space_group": "F-43m", "property": "Mössbauer parameters", "of": {"nucleus": "193Ir"}, "method": {"name": "r²SCAN", "program": "dft", "known_error": "In our tests its isomer shifts missed 7 measured ones by 0.12 mm/s on average, of a range of 2.5, but none was in an alloy."}, "notes": ["The parameters are for atoms at rest. They are calculated with harder PAW data than usual. Velocities are for the γ ray of 73 keV.", "The isomer shift is against Ir metal, from the density at the nucleus by a straight line that is fitted to the measured shifts of 7 sites. So few sites make the known error itself unsure, and five of them are complex ions, which we calculated in salts of our own choice.", "The values leave out spin–orbit coupling.", "The remaining notes are on the crystal's structure and ground state.", "r²SCAN puts the magnetic metals Cr, Fe and Co too low in energy beside many of their compounds, so one that has been made can seem unstable, most of all where that element is among its competing phases."], "values": {"sites": {"Ir": {"isomer_shift_mm_per_s": 1.94, "quadrupole_splitting_mm_per_s": 0}}}, "structure": {"cell": {"a": 6.186}, "sites": [["Ti", "4a", 0, 0, 0], ["Ta", "4b", 0.5, 0.5, 0.5], ["Cr", "4c", 0.25, 0.25, 0.25], ["Ir", "4d", 0.75, 0.75, 0.75]], "relaxed_in": "r²SCAN", "starting_structure": "a calculated one from the Alexandria database"}, "ground_state": {"method": "r²SCAN", "program": "dft", "energy_above_hull_meV_per_atom": 55, "magnetic_order": "none"}, "notes_on_the_results": {"notes": ["By Löwdin's projections, Ir's d orbitals hold 7.84 electrons. These counts move charge from anions to cations, so they compare only between sites with like neighbours, and to about 0.03 electron."]}, "run_times": {"this_property": ["r²SCAN single point with electric field gradients, 2 runs (4 atoms, 800 eV cutoff): 66 s (19×19×19 k-mesh) and 2.5 min (26×26×26 k-mesh) on 4 vCPUs (AMD EPYC).", "r²SCAN single point (4 atoms, 15×15×15 k-mesh): 13 s on 4 vCPUs (AMD EPYC).", "Together these used 15 vCPU-minutes."]}}